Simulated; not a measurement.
{"formula": "Mn5Al8", "space_group": "R3m", "property": "pair of antisites", "of": {"defect": "Al and Mn on each other's sites", "charge": 0}, "method": {"name": "r²SCAN supercell, relaxed in a fixed cell", "program": "dft", "known_error": "It wasn't checked against measurement; in our tests larger cells changed it by up to 0.52 eV, and may change it by more where the two atoms aren't neighbours or leave their sites."}, "notes": ["Those differ slightly, which adds to the error of any difference between the runs, and can by itself fail a check.", "Two nearby atoms of unlike elements, from among Al and Mn, were exchanged in a ferrimagnetic supercell of 104 atoms that repeats every 12.8 Å, and all atoms were relaxed in the fixed cell.", "An element's sites are numbered in the order in which the structure lists them.", "The remaining notes are on the crystal's structure and ground state.", "A real form can lie above another if it is made at high pressure or temperature. DFT can also misrank two forms, as r²SCAN puts rutile above anatase, and hcp Co above bcc.", "r²SCAN can give a metal moments that are too large, or that the real one lacks, and can choose the wrong order.", "r²SCAN's large moments on Mn made several metals' volumes over 5% too large in our tests."], "caution": "The crystal's structure or ground state is in some doubt; see the notes after the results.", "values": {"energy_to_exchange_two_nearby_atoms_eV": -1.41}, "structure": {"cell": {"a": 12.85, "c": 7.892}, "sites": [["Mn", "3a", 0, 0, 0], ["Mn", "9b", 0.0783, 0.9217, 0.7699], ["Mn", "9b", 0.1162, 0.8838, 0.1015], ["Mn", "9b", 0.2153, 0.7847, 0.6253], ["Al", "3a", 0, 0, 0.5356], ["Al", "9b", 0.1175, 0.8825, 0.4487], ["Al", "9b", 0.2152, 0.7848, 0.2704], ["Al", "9b", 0.2612, 0.7388, 0.925], ["Al", "18c", 0.001, 0.3767, 0.5294]], "relaxed_in": "r²SCAN", "starting_structure": "a calculated one from the Materials Project"}, "ground_state": {"method": "r²SCAN", "program": "dft", "energy_above_hull_meV_per_atom": 107, "magnetic_order": "ferrimagnetic"}, "notes_on_the_results": {"notes": ["The cheapest pair is Al1–Mn1 (3.66 Å), whose exchange takes −1.41 eV. Since that is below zero, the crystal is lower with some atoms exchanged than in this order.", "The mean distance to the atoms that were nearest to each site goes from 2.66 to 2.61 Å with Mn on Al1's site (3 Mn and 9 Al) and from 2.62 to 2.64 Å with Al on Mn1's site (9 Mn and 3 Al, which end at 2.52 to 2.71 Å).", "The exchanged atoms' moments: Mn +2.3 μB, against −3.1 on its own site. Each is counted in a sphere whose size follows the atom's shortest bond, so part of a change can come from that. It changes the crystal's net moment by +5.01 μB.", "A learned potential (PET-OMat) gave DFT its first guesses, and found no other low minimum by pushing the atoms around this pair, leaving aside any in which it goes back. Also relaxed: Al1–Mn2 (2.54 Å), 0.34 eV higher; another Al1–Mn2 (2.54 Å), 0.42 eV higher; Al4–Mn1 (2.57 Å), 0.49 eV higher; Al4–Mn1 (2.61 Å), 0.69 eV higher; Al2–Mn1 (4.40 Å), 0.73 eV higher; Al2–Mn1 (4.41 Å), 0.76 eV higher. That comparison is only on the relaxation's coarser k-points. Further pairs were relaxed only with that potential, which puts Al1–Mn4 (4.23 Å), Al1–Mn4 (4.82 Å), Al1–Mn4 (4.89 Å) and 92 more higher, though it can misrank them.", "The remaining notes are on the crystal's structure and ground state.", "Another structure of this formula, one built by analogy with a form of Fe₅Al₈, in space group I-43m, lies 95 meV per atom below the crystal.", "A non-collinear magnetic order, of which none was calculated, is likely to be lower.", "In its magnetic order, a distortion strains the crystal by up to 0.8% and shifts atoms by up to 0.05 Å, which is averaged out in the structure that is given."]}, "run_times": {"this_property": ["The learned potential PET-OMat, relaxations of a supercell with an antisite pair (104 atoms, 102 defect positions): 2.1 min on 16 vCPUs (AMD EPYC).", "r²SCAN relaxation in a fixed cell, 6 runs (104 atoms, 16 k-points, spin-polarised): from 3.3 min to 11 min (both of those: 5 steps) on 16 vCPUs, summing to 34 min.", "r²SCAN relaxation in a fixed cell, 4 runs (104 atoms, 16 k-points, spin-polarised): from 8 s (6 steps) to 10 s (5 steps) on one H100 GPU, summing to 35 s.", "r²SCAN single point, 7 runs (spin-polarised): from 29 s (26 atoms, 4×4×4 k-mesh) to 9.7 min (104 atoms, 120 k-points) on 16 vCPUs (AMD EPYC), summing to 23 min.", "r²SCAN single point, 2 runs (spin-polarised): 5 s (104 atoms, 16 k-points) and 11 s (26 atoms, 480 k-points) on one H100 GPU.", "r²SCAN single point, with its SCF unconverged (104 atoms, 16 k-points, spin-polarised): 32 min on 16 vCPUs (AMD EPYC).", "r²SCAN single point (104 atoms, 16 k-points, spin-polarised): 37 min on 32 vCPUs (Intel Xeon).", "Together these used 44 vCPU-hours and 51 s of an H100.", "Its runs, timed or not, include those on the perfect crystal."]}}